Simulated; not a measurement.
{"formula": "SrAl2Si2O8", "space_group": "P-3c1", "property": "Seebeck coefficient against doping and temperature", "of": {"carriers": "holes"}, "method": {"name": "Boltzmann equation at a constant relaxation time, on HSE06's bands with spin–orbit coupling, as our own script fitted them to its levels and r²SCAN's", "program": "The DFT code and BoltzTraP2 26.3.1", "known_error": "In our only tests with gaps over 1 eV in r²SCAN, on three oxides and TiCoSb, whose gaps reach 2.2 eV, it fell short of all 14 measured coefficients, typically by a third. Our checks add no k-points between the lines that a note describes, so a value can occasionally be off by several times what they show, above all where many bands cross near an edge, as in a supercell."}, "notes": ["Each mass is that of one parabolic band with as many holes and the same conductivity or Seebeck coefficient.", "The values without an axis are for grains of all orientations side by side.", "While one sign of carrier conducts, the coefficient depends on how the relaxation time changes with energy, and not on its length. The second set of values has scattering in proportion to the density of states, which in doped crystals missed measurements by more, nearly always falling short, and sometimes had the wrong sign.", "The highest power factor is sought among the dopings of 10¹⁷ to 10²¹ per cm³ that give the coefficient the carriers' own sign, and leave the Fermi level within 0.5 eV of the gap.", "Doping only moves the Fermi level in the static crystal's bands, which is crude at 10²¹ per cm³. Phonon drag and polarons are left out, and whether the crystal can be so doped or so heated isn't calculated.", "The remaining notes are on the crystal's structure and ground state.", "The gap in r²SCAN is typically 20 to 30% too narrow, by our tests."], "values": {"net_doping_per_cm3": [1e+18, 1e+19, 1e+20, 1e+21], "seebeck_coefficient_microvolt_per_K": {"300 K": [680, 482, 287, 111], "600 K": [765, 566, 369, 177], "900 K": [809, 610, 412, 216]}, "seebeck_coefficient_with_scattering_by_density_of_states_microvolt_per_K": {"300 K": [614, 416, 225, null], "600 K": [707, 509, 311, 122], "900 K": [761, 562, 364, 170]}, "seebeck_coefficient_by_axis_microvolt_per_K": {"a": {"300 K": [null, null, null, null], "600 K": [null, null, null, null], "900 K": [null, null, null, null]}, "c": {"300 K": [null, null, null, null], "600 K": [null, null, null, null], "900 K": [null, null, null, null]}}, "conductivity_over_relaxation_time_1e18_per_ohm_m_s": {"300 K": [null, null, null, null], "600 K": [null, null, null, null], "900 K": [null, null, null, null]}, "conductivity_over_relaxation_time_by_axis_1e18_per_ohm_m_s": {"a": {"300 K": [null, null, null, null], "600 K": [null, null, null, null], "900 K": [null, null, null, null]}, "c": {"300 K": [null, null, null, null], "600 K": [null, null, null, null], "900 K": [null, null, null, null]}}, "fermi_level_below_the_valence_band_top_eV": {"300 K": [-0.14, -0.08, -0.02, 0.07], "600 K": [-0.35, -0.23, -0.11, 0.02], "900 K": [-0.58, -0.4, -0.23, -0.04]}, "conductivity_mass_in_electron_masses": {"300 K": [null, null, null, null], "600 K": [null, null, null, null], "900 K": [null, null, null, null]}, "seebeck_mass_in_electron_masses": {"300 K": [4.3, 4.3, 4.3, 4.1], "600 K": [4.1, 4.1, 4.1, 3.9], "900 K": [3.8, 3.8, 3.8, 3.7]}, "highest_power_factor_over_relaxation_time_1e10_W_per_m_K2_s": {"300 K": null, "600 K": null, "900 K": null}, "doping_at_that_power_factor_per_cm3": {"300 K": null, "600 K": null, "900 K": null}, "seebeck_coefficient_at_that_power_factor_microvolt_per_K": {"300 K": null, "600 K": null, "900 K": null}, "gap_of_these_bands_eV": 6.56}, "structure": {"cell": {"a": 5.195, "c": 15.22}, "sites": [["Sr", "2b", 0, 0, 0], ["Al", "4d", "1/3", "2/3", 0.1446], ["Si", "4d", "1/3", "2/3", 0.3606], ["O", "4d", "1/3", "2/3", 0.2565], ["O", "12g", 0.0124, 0.41, 0.3993]], "relaxed_in": "r²SCAN", "starting_structure": "a calculated one from the Materials Project"}, "ground_state": {"method": "r²SCAN", "program": "dft", "energy_above_hull_meV_per_atom": 8, "magnetic_order": "none"}, "notes_on_the_results": {"notes": ["The bands are r²SCAN's, corrected by a fit to HSE06's own levels at 37 k-points. Near the edges the fit misses a point that is left out of it by about 1 meV, on average.", "The bands have a gap of 6.56 eV, against a gap of 5.43 eV in r²SCAN with spin–orbit coupling.", "The sums count the calculated bands' states within 1.2 eV of the band edges, with BoltzTraP2's limit on the Fermi function's argument (fd._FD_XMAX) set to 60. For the second set, our script finds the mean squared velocity at each energy in bins of 0.005 meV, on up to eight randomly shifted k-meshes.", "BoltzTraP2 interpolated the bands from 483 k-points that symmetry leaves distinct, and misses further points near the edges by about 1 meV. The crystal's lattice planes lie up to 15.2 Å apart, so each k-point near a band edge was put on a line of 16 across the zone, at right angles to those planes. As a check, the sums were repeated with lines of half as many, and with a Fourier series that is smoother from one line to the next, each time with other random shifts. That changes the given tables of Seebeck coefficients and conductivities by 5% or less, with a coefficient's size taken as at least 86 μV/K and at most 500. Any that it changes by over 5%, or doesn't give, is null, as is an axis's coefficient wherever its conductivity is. So is any mass or power factor that rests on one, or itself changes by over 10%, or whose best doping isn't settled.", "The remaining notes are on the crystal's structure and ground state.", "The crystal lies 8 meV per atom above another structure of this formula, one from OQMD in space group P2_1/c."]}, "run_times": {"this_property": ["r²SCAN+SOC single point with band energies, 4 runs (26 atoms, 36 k-points): from 17 s (bands at 7 k-points) to 48 s (bands at 42 k-points) on 16 vCPUs (Intel Xeon), summing to 2.1 min.", "Gaussian-process model of a hybrid's correction to the bands, 3 runs: 1 to 2 s each on 4 vCPUs (AMD EPYC), summing to 5 s.", "HSE06+SOC single point with band energies, 5 runs (26 atoms, 36 k-points, bands at 6 k-points, light settings): 3.5 to 4.9 min each on 32 vCPUs (Intel Xeon), summing to 20 min.", "r²SCAN+SOC single point with band energies, 4 runs (26 atoms, 36 k-points): from 57 s (bands at 107 k-points) to 4.1 min (bands at 108 k-points) on 16 vCPUs (Intel Xeon), summing to 8.2 min.", "BoltzTraP2, band interpolation and Boltzmann transport, 3 runs (26 atoms, 14 bands): from 18 s (247 irreducible k-points) to 51 s (483 irreducible k-points) on 4 vCPUs (AMD EPYC), summing to 1.8 min.", "Together these used 14 vCPU-hours."]}}